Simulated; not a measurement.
{"material": "amorphous Mg₀.₈Sc₀.₂O₁.₁ on GaN", "family": "amorphous insulators on GaN and silicon carbide", "design": {"channel": "GaN", "host": "Mg", "guest": "Sc", "share": 0.2, "nitrogen": 0}, "what": "one cell of amorphous Mg₀.₈Sc₀.₂O₁.₁", "formula": "Mg48Sc12O66", "method": "Quenched from the melt with the learned potential PET-MAD, which also gave the vibrations, and relaxed with its cell in r²SCAN (our DFT code). The gap with vibrations is from one snapshot, so its difference from the gap at rest is noisy. A gap is at Γ. It passes over one filled level for every 20 anions, and up to as many empty ones that are spread over fewer than ten atoms. The optical permittivity is from r²SCAN in VASP.", "check_against_measurements": {"summary": "Barriers for holes were compared with 18 photoemission values from three groups, mostly of simple oxides on GaN. A change of insulator within one group's values was 0.63 eV off, against 1.03 eV for predicting no change, but among the metal oxides alone it was hardly better than predicting no change. Barriers for electrons failed the same check (1.6 eV off, no better than no change), and oxynitrides, the interface's own dipole and the other properties are unchecked.", "properties": {"barrier for holes": {"bar": "missed, with an error in a change of 0.63 eV, where 0.5 was allowed and predicting no change gives 1.03", "least_change_taken_as_resolved": "0.65 eV"}}, "failed": {"barrier for electrons": "an error in a change of 1.63 eV, against a bar of 0.50 and 1.60 for predicting no change"}}, "known_limit": "Against 12 measured cases on GaN and SiC, ten of this method's conduction edges were within about 0.8 eV, as often high as low. MgO's was about 3 eV too low, and that of an oxide of Al and Ti 1.5 eV too high. So a change in the barrier for electrons between insulators was no better than predicting none.", "caveats": ["By our own rule, a cell is partly crystallised if its cations' strongest Bragg peak is over half a perfect crystal's. Glassy ones have 0.15 to 0.4 of it, and some lie between.", "The hybrid's gaps of these glasses can miss those of real films by about 2 eV either way. Silica's is 9.9 eV against a measured 8.9 (Afanas'ev and Stesmans, 2000), and MgO's barriers on GaN are 2.3 eV for holes and 0.1 for electrons, against a measured 1.2 and 2.8 (Supardan and colleagues, 2019)."], "quench_ps": 13.8, "partly_crystallised": false, "density_g_cm3": 3.047, "optical_permittivity_zz": 3.155, "gap_ev": {"r2scan": 3.604, "hse06": 4.582, "dielectric_dependent_pbe0": 5.942, "dielectric_dependent_pbe0_with_vibrations": 5.492}, "cations": {"Mg": {"anions_around": 4.583, "median_bond_angstrom": 2.015}, "Sc": {"anions_around": 5.417, "median_bond_angstrom": 2.091}}, "largest_force_left_ev_angstrom": 0.055, "structure_from_learned_potential": {"lattice_angstrom": [[11.486, 0.0, 0.0], [0.0, 11.486, 0.0], [0.0, 0.0, 11.486]], "sites_fractional": [["Sc", 0.8476, 0.4932, 0.4841], ["O", 0.5252, 0.9315, 0.3556], ["O", 0.8553, 0.5601, 0.7841], ["O", 0.7685, 0.3605, 0.3925], ["O", 0.2064, 0.2723, 0.1082], ["O", 0.1633, 0.1794, 0.3496], ["O", 0.1786, 0.1158, 0.9116], ["Mg", 0.2392, 0.7119, 0.127], ["O", 0.78, 0.7975, 0.7883], ["Sc", 0.2057, 0.1546, 0.5242], ["O", 0.2666, 0.4421, 0.349], ["O", 0.0827, 0.6755, 0.2031], ["O", 0.687, 0.2807, 0.1572], ["O", 0.1928, 0.6382, 0.4476], ["Mg", 0.5275, 0.3833, 0.8814], ["O", 0.2862, 0.0024, 0.1326], ["Mg", 0.0182, 0.5134, 0.8128], ["Mg", 0.6095, 0.1032, 0.733], ["Mg", 0.1924, 0.0284, 0.2689], ["Mg", 0.722, 0.4516, 0.2533], ["O", 0.7486, 0.1447, 0.6437], ["Mg", 0.8248, 0.0877, 0.0335], ["Mg", 0.0098, 0.3324, 0.6485], ["Mg", 0.3579, 0.5766, 0.4137], ["Mg", 0.0166, 0.2745, 0.4022], ["Mg", 0.875, 0.6868, 0.8933], ["Mg", 0.3388, 0.1651, 0.8406], ["Sc", 0.3916, 0.0009, 0.6193], ["O", 0.5418, 0.6463, 0.0166], ["Mg", 0.6978, 0.0156, 0.5116], ["Mg", 0.6982, 0.2789, 0.5314], ["Mg", 0.0802, 0.6398, 0.5841], ["Sc", 0.4015, 0.876, 0.2387], ["O", 0.4169, 0.2064, 0.243], ["Mg", 0.1314, 0.9755, 0.0298], ["Mg", 0.6457, 0.9311, 0.2169], ["Mg", 0.1849, 0.7229, 0.862], ["O", 0.6432, 0.1516, 0.4159], ["O", 0.7256, 0.8182, 0.5079], ["O", 0.9171, 0.2379, 0.0205], ["Mg", 0.5896, 0.9903, 0.971], ["O", 0.0305, 0.4556, 0.175], ["Mg", 0.4332, 0.5538, 0.1051], ["O", 0.8231, 0.5788, 0.3225], ["Mg", 0.6187, 0.8459, 0.7473], ["O", 0.2666, 0.5494, 0.0683], ["Mg", 0.7563, 0.209, 0.2955], ["O", 0.7133, 0.5593, 0.5805], ["O", 0.528, 0.7186, 0.6738], ["O", 0.4507, 0.3848, 0.0375], ["Mg", 0.6645, 0.7485, 0.065], ["Mg", 0.3788, 0.9245, 0.988], ["O", 0.8446, 0.3687, 0.6227], ["Mg", 0.0886, 0.083, 0.7734], ["Mg", 0.9087, 0.8494, 0.4921], ["O", 0.5076, 0.9185, 0.1113], ["O", 0.8641, 0.0155, 0.4697], ["O", 0.7266, 0.0712, 0.8725], ["Sc", 0.8835, 0.8746, 0.116], ["Mg", 0.2089, 0.4432, 0.5239], ["O", 0.3614, 0.3428, 0.8236], ["Sc", 0.5429, 0.8031, 0.5117], ["Mg", 0.0688, 0.8187, 0.2983], ["Mg", 0.2672, 0.2905, 0.2718], ["O", 0.3248, 0.6282, 0.8193], ["O", 0.2632, 0.2983, 0.5883], ["O", 0.9233, 0.6777, 0.5399], ["Sc", 0.7237, 0.4544, 0.7294], ["Mg", 0.7946, 0.6906, 0.6502], ["Mg", 0.9109, 0.0995, 0.6068], ["Sc", 0.5257, 0.3263, 0.1774], ["O", 0.8434, 0.7176, 0.0563], ["O", 0.5099, 0.8617, 0.8749], ["O", 0.4471, 0.1434, 0.7106], ["Sc", 0.1192, 0.532, 0.3127], ["Mg", 0.8088, 0.2145, 0.797], ["O", 0.6626, 0.7596, 0.2366], ["O", 0.5772, 0.3637, 0.6186], ["Mg", 0.7776, 0.3444, 0.0225], ["O", 0.0781, 0.8756, 0.4737], ["Mg", 0.5387, 0.5448, 0.6011], ["O", 0.034, 0.1974, 0.5487], ["O", 0.2377, 0.8637, 0.3027], ["Mg", 0.2705, 0.4738, 0.753], ["Sc", 0.4916, 0.6676, 0.8558], ["O", 0.7952, 0.4868, 0.1015], ["O", 0.0432, 0.6429, 0.9197], ["Mg", 0.2326, 0.8062, 0.4571], ["O", 0.5487, 0.4867, 0.2377], ["Mg", 0.0643, 0.2519, 0.9253], ["O", 0.4391, 0.0941, 0.9587], ["O", 0.5744, 0.9619, 0.6274], ["Mg", 0.4881, 0.1059, 0.3706], ["O", 0.5689, 0.5236, 0.7929], ["O", 0.0466, 0.9676, 0.1947], ["Mg", 0.1078, 0.8974, 0.6398], ["Sc", 0.9029, 0.5927, 0.1681], ["O", 0.1236, 0.4115, 0.9092], ["O", 0.702, 0.3307, 0.867], ["O", 0.3649, 0.8343, 0.5537], ["O", 0.3539, 0.5279, 0.5932], ["O", 0.952, 0.9657, 0.9785], ["O", 0.3893, 0.6948, 0.223], ["O", 0.2302, 0.828, 0.9898], ["Mg", 0.7706, 0.7338, 0.3611], ["Mg", 0.3415, 0.151, 0.0886], ["O", 0.8968, 0.8355, 0.3041], ["Mg", 0.8553, 0.9441, 0.8348], ["Mg", 0.3381, 0.6964, 0.6577], ["O", 0.1082, 0.4837, 0.6702], ["Mg", 0.546, 0.6505, 0.2791], ["O", 0.1663, 0.7483, 0.6885], ["O", 0.9723, 0.9737, 0.7101], ["O", 0.035, 0.4397, 0.4425], ["Mg", 0.4228, 0.3037, 0.6508], ["O", 0.7271, 0.9133, 0.0467], ["O", 0.7868, 0.0419, 0.2097], ["Sc", 0.9257, 0.0331, 0.3106], ["O", 0.51, 0.6462, 0.4428], ["Mg", 0.2818, 0.3887, 0.9914], ["Mg", 0.1052, 0.5292, 0.0354], ["O", 0.2152, 0.0327, 0.6647], ["O", 0.3597, 0.0822, 0.4754], ["Mg", 0.0195, 0.2852, 0.1534], ["O", 0.9323, 0.2071, 0.2791], ["O", 0.9808, 0.2188, 0.7776]]}, "structure_after_r2scan": {"lattice_angstrom": [[11.151, -0.083, 0.047], [-0.083, 11.708, 0.086], [0.047, 0.086, 11.531]], "sites_fractional": [["Sc", 0.8401, 0.513, 0.487], ["O", 0.5504, 0.9382, 0.3771], ["O", 0.8488, 0.566, 0.7874], ["O", 0.7862, 0.3562, 0.3922], ["O", 0.1999, 0.2793, 0.1091], ["O", 0.1611, 0.1363, 0.3396], ["O", 0.184, 0.1263, 0.9018], ["Mg", 0.2509, 0.7117, 0.1328], ["O", 0.7807, 0.7988, 0.7966], ["Sc", 0.1949, 0.1522, 0.5137], ["O", 0.2648, 0.4294, 0.3491], ["O", 0.0832, 0.6725, 0.198], ["O", 0.6969, 0.2736, 0.1531], ["O", 0.198, 0.6382, 0.4399], ["Mg", 0.5248, 0.3788, 0.8789], ["O", 0.2683, 0.0149, 0.1074], ["Mg", 0.015, 0.5189, 0.8126], ["Mg", 0.613, 0.0997, 0.7256], ["Mg", 0.2205, 0.0009, 0.2602], ["Mg", 0.7311, 0.4306, 0.248], ["O", 0.7501, 0.1547, 0.638], ["Mg", 0.8318, 0.0923, 0.0381], ["Mg", 0.0136, 0.3332, 0.6437], ["Mg", 0.3645, 0.5756, 0.4001], ["Mg", 0.9556, 0.313, 0.4088], ["Mg", 0.8622, 0.6846, 0.9056], ["Mg", 0.3466, 0.1678, 0.8402], ["Sc", 0.3888, 0.004, 0.6128], ["O", 0.5393, 0.643, 0.024], ["Mg", 0.6924, 0.01, 0.4932], ["Mg", 0.6963, 0.2802, 0.527], ["Mg", 0.0818, 0.6333, 0.5775], ["Sc", 0.4522, 0.8234, 0.2708], ["O", 0.4109, 0.1967, 0.2364], ["Mg", 0.1271, 0.9708, 0.027], ["Mg", 0.6547, 0.9476, 0.2244], ["Mg", 0.181, 0.7233, 0.8637], ["O", 0.6439, 0.1565, 0.4085], ["O", 0.731, 0.8204, 0.5145], ["O", 0.9191, 0.2427, 0.0137], ["Mg", 0.5921, 0.0051, 0.97], ["O", 0.0206, 0.4622, 0.1806], ["Mg", 0.4361, 0.5407, 0.1148], ["O", 0.7728, 0.5809, 0.323], ["Mg", 0.6173, 0.8498, 0.7623], ["O", 0.2648, 0.549, 0.0739], ["Mg", 0.7657, 0.1953, 0.2891], ["O", 0.7074, 0.5702, 0.5875], ["O", 0.5236, 0.723, 0.6883], ["O", 0.4489, 0.3804, 0.0353], ["Mg", 0.6321, 0.7801, 0.0618], ["Mg", 0.3761, 0.9261, 0.0092], ["O", 0.8473, 0.3839, 0.6177], ["Mg", 0.0905, 0.0835, 0.7703], ["Mg", 0.9093, 0.8475, 0.4758], ["O", 0.4973, 0.9123, 0.1339], ["O", 0.8707, 0.0145, 0.459], ["O", 0.7287, 0.0698, 0.8648], ["Sc", 0.8834, 0.8859, 0.1322], ["Mg", 0.211, 0.4429, 0.52], ["O", 0.36, 0.3408, 0.8168], ["Sc", 0.5481, 0.8026, 0.53], ["Mg", 0.0717, 0.808, 0.294], ["Mg", 0.2564, 0.2746, 0.2747], ["O", 0.3182, 0.6248, 0.8201], ["O", 0.254, 0.2944, 0.5802], ["O", 0.9221, 0.677, 0.5365], ["Sc", 0.7233, 0.4556, 0.7284], ["Mg", 0.7978, 0.696, 0.6583], ["Mg", 0.9086, 0.0976, 0.5994], ["Sc", 0.5264, 0.311, 0.17], ["O", 0.8295, 0.733, 0.0646], ["O", 0.5241, 0.8567, 0.9032], ["O", 0.4471, 0.1423, 0.7055], ["Sc", 0.1246, 0.5296, 0.3048], ["Mg", 0.8101, 0.214, 0.7954], ["O", 0.6368, 0.7697, 0.2419], ["O", 0.5754, 0.368, 0.6134], ["Mg", 0.7828, 0.3515, 0.017], ["O", 0.085, 0.8768, 0.4612], ["Mg", 0.5328, 0.5435, 0.6085], ["O", 0.0195, 0.209, 0.5266], ["O", 0.2668, 0.8418, 0.2889], ["Mg", 0.2688, 0.4734, 0.7537], ["Sc", 0.4888, 0.6601, 0.8634], ["O", 0.8, 0.4921, 0.0997], ["O", 0.0353, 0.6451, 0.9214], ["Mg", 0.2394, 0.8015, 0.4504], ["O", 0.5517, 0.4593, 0.2425], ["Mg", 0.0679, 0.2558, 0.9167], ["O", 0.4485, 0.1017, 0.9619], ["O", 0.5765, 0.9594, 0.6348], ["Mg", 0.4867, 0.1036, 0.3638], ["O", 0.5626, 0.521, 0.7948], ["O", 0.0512, 0.9527, 0.2029], ["Mg", 0.1042, 0.8949, 0.6327], ["Sc", 0.8877, 0.6129, 0.1775], ["O", 0.118, 0.4185, 0.9121], ["O", 0.7038, 0.3313, 0.8641], ["O", 0.365, 0.8368, 0.5554], ["O", 0.3529, 0.5302, 0.592], ["O", 0.9534, 0.9718, 0.9825], ["O", 0.4013, 0.656, 0.2396], ["O", 0.2321, 0.8219, 0.9909], ["Mg", 0.7496, 0.7391, 0.3668], ["Mg", 0.3278, 0.159, 0.0776], ["O", 0.8943, 0.8012, 0.2992], ["Mg", 0.8585, 0.9442, 0.8387], ["Mg", 0.334, 0.6958, 0.6593], ["O", 0.1077, 0.4837, 0.6695], ["Mg", 0.5806, 0.6146, 0.2857], ["O", 0.1598, 0.7467, 0.6857], ["O", 0.9707, 0.9763, 0.7073], ["O", 0.0271, 0.462, 0.4416], ["Mg", 0.4179, 0.3003, 0.6453], ["O", 0.7208, 0.9376, 0.0617], ["O", 0.816, 0.0404, 0.2211], ["Sc", 0.9769, 0.0622, 0.3221], ["O", 0.5174, 0.6584, 0.4412], ["Mg", 0.2744, 0.3961, 0.997], ["Mg", 0.0964, 0.5397, 0.0404], ["O", 0.2084, 0.0331, 0.6523], ["O", 0.3594, 0.0862, 0.4719], ["Mg", 0.021, 0.2993, 0.1446], ["O", 0.9437, 0.2222, 0.2743], ["O", 0.9855, 0.219, 0.7688]]}, "run_times": ["r²SCAN and HSE06 on the channel's crystal in our DFT code (4 atoms): 11 s on 16 vCPUs (Intel Xeon).", "melt, quench and vibrations of the glass with PET-MAD, 6 runs (126 atoms): 2,825 to 3,053 s each on 4 vCPUs (AMD EPYC).", "r²SCAN relaxation of the glass in our DFT code, 6 runs (126 atoms): 140 to 353 s each on 16 vCPUs (AMD EPYC, Intel Xeon).", "levels of the glass in our DFT code, once with HSE06 and twice with dielectric-dependent PBE0, 6 runs (126 atoms): 405 to 973 s each on 16 vCPUs (AMD EPYC, Intel Xeon).", "melt and quench of the insulator on the channel with PET-MAD, 10 runs (303 atoms): 1,013 to 1,611 s each on 16 vCPUs (AMD EPYC, Intel Xeon).", "r²SCAN relaxation of the stack in our DFT code, 10 runs (393 atoms): 313 to 518 s each on 16 vCPUs (AMD EPYC, Intel Xeon)."]}